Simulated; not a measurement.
{"formula": "CoF2", "space_group": "P4_2/mnm", "property": "relaxed structure and ground state", "method": {"name": "r²SCANh", "program": "dft", "in_general": "The crystal is relaxed with density functional theory in a plane-wave PAW code, using r²SCANh, a hybrid of r²SCAN with a tenth of exact exchange, with spin. DFT starts from a learned potential's guess (PET-MAD or PET-OMat) where that lies near the starting structure, and from the starting structure too where the guess goes far. A few collinear magnetic orders are tried wherever a moment survives, and the relaxation keeps the starting symmetry unless such an order lowers it. All this is at 0 K, for perfectly ordered crystals, without zero-point energy, spin–orbit coupling, a Hubbard U or long-range dispersion forces. Here r²SCAN relaxes each crystal first and searches its magnetic orders. r²SCANh then relaxes it again on a coarser k-mesh, and its energy is corrected to the usual mesh by the change that r²SCAN shows between the two. That leaves an error of about 2 meV per atom in an insulator, and up to 20 in a metal. Where both functionals give a crystal no moments and a gap of over 0.15 eV, and r²SCAN shows that the coarser mesh displaces its structure, that is corrected in the same way.", "caveats": ["The hcp Co that was compared keeps the crystal's symmetry. In our tests in HSE06, a state of its d orbitals with lower symmetry lay up to 0.11 eV per atom below that, though still above fcc Co."]}, "notes": ["The hcp Co that was compared keeps the crystal's symmetry. In our tests in HSE06, a state of its d orbitals with lower symmetry lay up to 0.11 eV per atom below that, though still above fcc Co."], "structure": {"cell": {"a": 4.665, "c": 3.178}, "sites": [["Co", "2a", 0, 0, 0], ["F", "4f", 0.3041, 0.3041, 0]], "relaxed_in": "r²SCANh", "starting_structure": "a measured one from the Crystallography Open Database", "before_relaxation": {"space_group": "P4_2/mnm", "cell": {"a": 4.696, "c": 3.179}, "sites": [["Co", "2a", 0, 0, 0], ["F", "4f", 0.3034, 0.3034, 0]]}}, "values": {"volume_Å3_per_atom": 11.52, "density_g_per_cm3": 4.66, "formation_energy_eV_per_atom": -2.512, "band_gap_eV": 3.72, "least_direct_gap_eV": 3.75, "magnetic_order": "antiferromagnetic", "net_spin_moment_μB_per_formula_unit": 0.0, "largest_atomic_spin_moment_μB": 2.63}, "measured": ["Measured at 293 K: a = 4.696 Å and c = 3.179 Å (O'Toole and Streltsov, Acta Crystallographica B, 2001; COD 2103614). The relaxed volume is 1.4% smaller. In the measured cell, the relaxed fractional coordinates put every atom within 0.01 Å of its measured place."], "notes_on_the_results": {"notes": ["Relaxed CoF₂: space group P4_2/mnm, 6 atoms in the primitive cell, 11.52 Å³ per atom, 4.66 g/cm³", "Neighbours: Co has 6 F (2 at 2.01 and 4 at 2.05 Å) [CoF₆ octahedron, angles 78 to 102°]. F has 3 Co (1 at 2.01 and 2 at 2.05 Å). The shortest Co–Co distance is 3.18 Å.", "Formation energy: −2.512 eV per atom, from ferromagnetic fcc Co (space group Fm-3m; r²SCANh puts this form 136 meV per atom lower than hcp Co) and F₂ molecules.", "Magnetism: antiferromagnetic, with no net moment. Spins are parallel out to 3.18 Å, and opposed in all of the Co–Co pairs at 3.66 Å and in none at 4.66 Å. The spins form alternating (100) layers, 2.3 Å apart. The moments within atomic spheres, whose radii are about 0.4 of each atom's shortest bond and so grow with it, are Co ±2.63 μB. r²SCAN searched the magnetic orders from ten collinear starts, and its best with opposed spins was then relaxed in r²SCANh, as were parallel spins. In r²SCANh it lies 12.7 meV per Co below them. In r²SCAN itself, the best order with opposed spins lies 16.4 meV per Co below parallel spins.", "r²SCAN had relaxed the crystal to 11.54 Å³ per atom.", "Band gap (r²SCANh): 3.72 eV, indirect, from Z to A. The least direct gap is 3.75 eV, at R. On this structure r²SCAN's gap is 1.75 eV, from M to A, and its least direct gap is 1.80 eV."]}, "run_times": {"this_calculation": ["r²SCAN single point, 21 runs: from 2 s (6 atoms, 90 k-points, light settings) to 10 s (24 atoms, 32 k-points, spin-polarised, light settings) on 4 vCPUs (AMD EPYC), summing to 92 s.", "r²SCAN relaxation (6 atoms, 175 k-points, spin-polarised, 6 steps): 5 s on 4 vCPUs (AMD EPYC).", "r²SCAN relaxation (6 atoms, 512 k-points, spin-polarised, 6 steps): 9 s on 16 vCPUs (AMD EPYC).", "r²SCANh single point, 2 runs (6 atoms, 64 k-points, spin-polarised): 7 to 8 s each on 16 vCPUs (AMD EPYC).", "PBEsol+U single point, 4 runs (6 atoms, 54 k-points, spin-polarised): 3 s each on 4 vCPUs (AMD EPYC), summing to 12 s.", "PBEsol+U search for the lowest filling of the orbitals, 2 runs (6 atoms, 54 k-points, spin-polarised, light settings): 5 to 11 s each on 4 vCPUs (AMD EPYC).", "r²SCANh single point, 2 runs (6 atoms, 64 k-points, spin-polarised): 14 to 18 s each on 16 vCPUs (AMD EPYC).", "r²SCANh relaxation, 2 runs (6 atoms, 64 k-points, spin-polarised, 4 steps): 12 to 17 s each on 16 vCPUs (AMD EPYC).", "r²SCAN single point with band energies, 2 runs (6 atoms, 512 k-points, spin-polarised): 7 s (bands at 68 k-points) and 10 s (bands at 166 k-points) on 4 vCPUs (AMD EPYC).", "r²SCANh single point with band energies (6 atoms, 175 k-points, bands at 6 k-points, spin-polarised): 24 s on 16 vCPUs (Intel Xeon).", "Together these used 39 vCPU-minutes."]}}